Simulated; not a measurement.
{"formula": "CaTiO3", "space_group": "Cmcm", "property": "relaxed structure and formation energy", "method": {"name": "r²SCAN", "program": "dft", "known_error": "On oxides and halides in our tests, it missed measured formation enthalpies by 0.07 eV per atom and volumes by 1% on average. Its competing phases and elements may have used one too. Put on one zero, their energies agreed within 0.13 meV per atom in nine of ten, but about one magnetic run in fifty ended in another state."}, "notes": ["A learned potential took the relaxation's first steps, and DFT finished it. No distortion of lower symmetry was looked for, except any that an order of spins or orbitals brings, so the crystal may be unstable against one.", "The hull is built from a list of measured and predicted phases of these elements, in the same method. Most of those were relaxed by a learned potential and then loosely by DFT, which in a few left the potential's cell as it was.", "In our tests the cohesive energies of 22 transition metals missed by 0.4 eV per atom on average, and a compound carries its elements' errors in proportion.", "A label such as Ca1 counts that element's sites, in the structure's order.", "The formation energy is relative to fcc Ca, ω-Ti (lower in r²SCAN than its usual form) and O₂ molecules.", "A real form can lie above another if it is made at high pressure or temperature. DFT can also misrank two forms, as r²SCAN puts rutile above anatase, and hcp Co above bcc.", "The gap in r²SCAN is typically 20 to 30% too narrow, by our tests."], "values": {"formation_energy_eV_per_atom": -3.435, "energy_above_hull_meV_per_atom": 12, "cohesive_energy_eV_per_atom": 6.49, "band_gap_eV": 2.56, "gap_is_direct": false, "least_direct_gap_eV": 2.57, "density_g_per_cm3": 4.04, "volume_Å3_per_atom": 11.18, "magnetic_order": "none", "dimensions_of_bonding": 3, "is_polar": false, "nearest_neighbours_Å": {"Ti–O": 1.95, "Ca–O": 2.33}, "neighbours": {"Ca1": "10 O at 2.47 to 2.88 Å [2 more O at 3.23 Å]", "Ca2": "10 O (4 at 2.33 to 2.35 and 6 at 2.70 to 2.95 Å) [2 more O at 3.05 Å]", "Ti": "6 O (4 at 1.95 and 2 at 1.96 Å) [TiO₆ octahedron]", "O1": "2 Ti at 1.95 Å (160° apart) and 4 Ca (2 at 2.47 and 2 at 2.95 Å)", "O2": "2 Ti at 1.96 Å (152° apart) and 3 Ca (1 at 2.33, 1 at 2.68 and 1 at 2.70 Å)", "O3": "2 Ti at 1.95 Å (160° apart) and 3 Ca (1 at 2.35, 1 at 2.56 and 1 at 2.88 Å)"}, "shortest_distances_of_other_pairs_Å": {"Ca–Ti": 3.25, "Ca–Ca": 3.8, "Ti–Ti": 3.8}, "lowest_mixture_of_other_formulas": [{"formula": "Ca4Ti3O10", "space_group": "Pbca", "share_of_atoms": 0.567, "formation_energy_eV_per_atom": -3.415, "structure_is_from": "the Materials Project"}, {"formula": "Ca2Ti3O8", "space_group": "C2/m", "share_of_atoms": 0.433, "formation_energy_eV_per_atom": -3.415, "structure_is_from": "the Materials Project"}], "energy_above_that_mixture_meV_per_atom": -21}, "measured": ["Measured on CaTiO3 (Pnma): band gap 3.4 eV (single crystal).", "Measured on CaTiO3 (Pnma): band gap 3.4 eV (n-type).", "Measured on CaTiO3 (Pnma): band gap 3.3 eV (powder, diffuse reflectance).", "Measured on CaTiO3 (perovskite, Pnma): density 4 g/cm³ (approximate).", "Measured on CaTiO3 (orthorhombic phase II, Pnma): density 4.1 g/cm³ (298 K).", "Measured on CaTiO3 (perovskite, Pnma): density 4 g/cm³ (specific gravity).", "Measured on CaTiO3 (Pnma): formation enthalpy -1661 kJ/mol (298 K, Kubaschewski's thermochemical tables).", "Measured on CaTiO3 (perovskite, orthorhombic, Pnma): formation enthalpy -1661 kJ/mol (298 K).", "Measured on CaTiO3 (β): formation enthalpy -1660.6 kJ/mol (298 K).", "Measured on CaTiO3 (orthorhombic perovskite, Pnma): smallest direct gap 3.5 eV (Gamma-Gamma, approximate).", "Measured on CaTiO3 (Pnma): volume 11.17 Å³/atom (diffraction).", "Measured on CaTiO3 (Pnma): volume 11.17 Å³/atom (298 K, diffraction)."], "structure": {"cell": {"a": 7.599, "b": 7.675, "c": 7.668}, "sites": [["Ca", "4c", 0, 0.0097, 0.25], ["Ca", "4c", 0, 0.5148, 0.25], ["Ti", "8d", 0.25, 0.25, 0], ["O", "8e", 0.2052, 0, 0], ["O", "8f", 0, 0.2919, 0.0438], ["O", "8g", 0.2048, 0.745, 0.25]], "relaxed_in": "r²SCAN", "before_relaxation": {"source": "a calculated one from the Materials Project", "space_group": "Cmcm", "cell": {"a": 7.613, "b": 7.693, "c": 7.685}, "sites": [["Ca", "4c", 0, 0.0109, 0.25], ["Ca", "4c", 0, 0.5144, 0.25], ["Ti", "8d", 0.25, 0.25, 0], ["O", "8e", 0.2058, 0, 0], ["O", "8f", 0, 0.2912, 0.044], ["O", "8g", 0.2049, 0.7448, 0.25]]}}, "notes_on_the_results": {"notes": ["Through its 10 O, Ca1 shares faces with 2 Ca and 4 Ti, edges with 4 Ca and 4 Ti, and corners with 10 Ca. Through its 10 O, Ca2 shares faces with 4 Ca and 4 Ti, edges with 2 Ca and 4 Ti, and corners with 6 Ca. Through its 6 O, Ti shares faces with 4 Ca, edges with 4 Ca, and corners with 6 Ti (Ti–O–Ti 152 to 160°).", "The crystal lies 12 meV per atom above another structure of this formula, a measured one (COD 1567488) in space group Pnma. That structure has a formation energy of −3.447 eV per atom and 11.1 Å³ per atom, and is listed with 20 atoms in its primitive cell. On its own mesh of k-points, that structure's gap is 2.8 eV in r²SCAN.", "The relaxed crystal is itself among the listed phases, one from the Materials Project, and the Materials Project or the COD lists a sample in its space group.", "No moments survive from a start with parallel spins.", "The band gap is indirect, from a point near k = (0.25, 0, 0) to Γ. At their nearest, the two edges' k-points lie 0.21 Å⁻¹ apart. The least direct gap lies at a point near k = (0.17, 0, 0). Here k is in the reciprocal axes of the conventional cell."]}, "run_times": {"relaxation_and_ground_state": ["r²SCAN single point, 2 runs (20 atoms): 10 s (36 k-points, spin-polarised) and 15 s (192 k-points) on 4 vCPUs (AMD EPYC).", "r²SCAN relaxation (20 atoms, 36 k-points, 5 steps): 9 s on 4 vCPUs (AMD EPYC).", "r²SCAN single point with band energies (20 atoms, 36 k-points, bands at 55 k-points): 11 s on 16 vCPUs (AMD EPYC).", "r²SCAN single point with band energies (20 atoms, 36 k-points, bands at 12 k-points): 10 s on 4 vCPUs (AMD EPYC).", "Together these used 5.9 vCPU-minutes."]}}